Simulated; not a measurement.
{"material": "monolayer arsenene on Ti₂CCl₂", "family": "contacts to monolayer semiconductors", "design": {"channel": "arsenene", "contact": "Ti2CCl2", "face": null}, "system": "monolayer arsenene on Ti₂CCl₂", "channel": "arsenene", "contact": "Ti₂CCl₂", "contact_structure": "chlorine-ended MXene", "contact_face": "(0001)", "method": "One unstrained sheet on a slab of the contact, relaxed in r²SCAN+rVV10 by our DFT code, with 0.1 eV of Gaussian smearing, from a structure that the learned potential PET-MAD had chosen and relaxed. The free sheet's HSE06 band edges, with spin–orbit shifts from r²SCAN in VASP, are placed by the electrostatic potential at the sheet's innermost atoms. The values are the cells' weighted mean.", "check_against_measurements": {"summary": "Against published spectra of 18 monolayers on clean conductors (such as those of Bruix et al.), hole barriers were 0.20 eV off (root mean square, and 0.64 at worst), and the change from one channel to another 0.13 eV off, while three monolayer transistors' electron barriers (Xing et al. and Liu et al.) were 0.16 to 0.63 eV under the calculated ones. The change from one contact to another is much less sure: in those spectra it was 0.23 eV off, no better than predicting no change (0.20), and in devices, mostly of thicker flakes that were calculated as one sheet, it was 0.34 eV off against 0.42, a gain that rests on one laboratory's series, with only 5 of 14 large calculated changes measured at half their size or more. One more measured contact gave no result, as its relaxation didn't settle. A later comparison, with one spectrum each of MoSSe, WSSe, PtTe₂, phosphorene, arsenene and PbI₂ (such as that of Sakano et al.), was worse: their hole barriers were 0.38 eV off (0.73 for phosphorene), and a change of channel 0.41 eV, against 0.73 for predicting none. Beyond those, only the dichalcogenides of Mo and W, PtSe₂, InSe and GaSe were compared. The other properties, the metallic compounds and most of the other contacts weren't.", "properties": {"electron barrier": {"bar": "missed, with an error of 0.23 eV in a change of contact in spectra, against 0.20 for predicting no change, though it met the bar in devices and, over all the spectra, for a change of channel", "least_change_taken_as_resolved": "0.45 eV"}, "hole barrier": {"bar": "missed, with an error of 0.23 eV in a change of contact in spectra, against 0.20 for predicting no change, though it met the bar in devices and, over all the spectra, for a change of channel", "least_change_taken_as_resolved": "0.45 eV"}}, "failed": {"a barrier's change between two contacts, against spectra": "an error in a change of 0.23 eV, against a bar of 0.40 and 0.20 for predicting no change, though it beat that against devices"}}, "limits": "This is an ideal, clean and static contact to an undoped sheet, unlike a metal that is evaporated straight onto one. The free sheet's edges are moved rigidly, which leaves out the contact's screening of the gap and the mixing of their states. Barriers read from transistors can be far lower. Only pure Fe, Co and Ni have spin, and no charge density wave is looked for, though a contact's free top layer can relax into one. The sheet can shift one thin slab's work function by up to about 0.3 eV.", "definitions": "The electron barrier is the sheet's conduction edge less the Fermi level, and the hole barrier the Fermi level less its valence edge. The spacing is between the two facing planes of atoms. The work of separation parts the two without letting either relax.", "free_sheet": {"structure": "buckled honeycomb", "lattice_A": [3.559, 3.559], "ionisation_energy_eV": 5.683, "electron_affinity_eV": 3.578}, "values": {"electron_barrier_eV": 1.127, "hole_barrier_eV": 0.978, "work_function_of_slab_underside_eV": 4.617, "vacuum_level_change_on_adding_sheet_eV": 0.099, "rigid_work_of_separation_J_per_m2": 0.212, "spacing_between_outer_planes_A": 3.533}, "cells": [{"contact_thickness": "2 layers", "contact_strains": [-0.002, -0.002], "area_A2": 142.64, "weight": 1, "values": {"electron_barrier_eV": 1.127, "hole_barrier_eV": 0.978, "work_function_of_slab_underside_eV": 4.617, "vacuum_level_change_on_adding_sheet_eV": 0.099, "rigid_work_of_separation_J_per_m2": 0.212, "spacing_between_outer_planes_A": 3.533}, "largest_force_eV_per_A": 0.008, "structure_from_learned_potential": {"cell_A": [[-3.559, 12.33, 0.0], [-8.899, -9.248, 0.0], [0.0, 0.0, 33.305]], "symbols": ["As", "As", "As", "As", "As", "As", "As", "As", "As", "As", "As", "As", "As", "As", "As", "As", "As", "As", "As", "As", "As", "As", "As", "As", "As", "As", "Cl", "Cl", "Cl", "Cl", "Cl", "Cl", "Cl", "Cl", "Cl", "Cl", "Cl", "Cl", "Cl", "Cl", "Cl", "Cl", "Ti", "Ti", "Ti", "Ti", "Ti", "Ti", "Ti", "Ti", "Ti", "Ti", "Ti", "Ti", "Ti", "Ti", "Ti", "Ti", "C", "C", "C", "C", "C", "C", "C", "C", "C", "C", "C", "C", "C", "C", "C", "C", "Ti", "Ti", "Ti", "Ti", "Ti", "Ti", "Ti", "Ti", "Ti", "Ti", "Ti", "Ti", "Ti", "Ti", "Ti", "Ti", "Cl", "Cl", "Cl", "Cl", "Cl", "Cl", "Cl", "Cl", "Cl", "Cl", "Cl", "Cl", "Cl", "Cl", "Cl", "Cl", "Cl", "Cl", "Cl", "Cl", "Cl", "Cl", "Cl", "Cl", "Cl", "Cl", "Cl", "Cl", "Cl", "Cl", "Cl", "Cl", "Ti", "Ti", "Ti", "Ti", "Ti", "Ti", "Ti", "Ti", "Ti", "Ti", "Ti", "Ti", "Ti", "Ti", "Ti", "Ti", "C", "C", "C", "C", "C", "C", "C", "C", "C", "C", "C", "C", "C", "C", "C", "C", "Ti", "Ti", "Ti", "Ti", "Ti", "Ti", "Ti", "Ti", "Ti", "Ti", "Ti", "Ti", "Ti", "Ti", "Ti", "Ti", "Cl", "Cl", "Cl", "Cl", "Cl", "Cl", "Cl", "Cl", "Cl", "Cl", "Cl", "Cl", "Cl", "Cl", "Cl", "Cl"], "positions_A": [[-14.694, -0.764, 24.867], [-12.933, 0.249, 26.275], [-16.486, 2.332, 24.872], [-14.714, 3.346, 26.259], [-18.271, 5.416, 24.895], [-16.483, 6.436, 26.254], [-12.921, 2.306, 24.911], [-11.158, 3.346, 26.298], [-14.708, 5.399, 24.882], [-12.938, 6.428, 26.263], [-16.48, 8.487, 24.876], [-14.706, 9.499, 26.268], [-11.165, 5.385, 24.9], [-9.377, 6.436, 26.249], [-12.928, 8.482, 24.886], [-11.142, 9.505, 26.252], [-14.689, 11.564, 24.918], [-12.918, 12.586, 26.305], [-7.602, 5.4, 24.882], [-5.811, 6.43, 26.239], [-9.377, 8.482, 24.86], [-7.59, 9.509, 26.224], [-11.144, 11.58, 24.906], [-9.356, 12.601, 26.264], [-12.931, 14.645, 24.936], [-11.142, 15.691, 26.282], [-2.679, 9.256, 21.329], [-4.898, 6.933, 21.336], [-1.788, 6.167, 21.333], [-7.115, 4.612, 21.327], [-4.006, 3.845, 21.333], [-0.886, 3.084, 21.333], [-9.345, 2.311, 21.322], [-6.236, 1.529, 21.327], [-3.116, 0.768, 21.336], [0.004, 0.008, 21.328], [-8.467, -0.772, 21.328], [-5.346, -1.546, 21.33], [-2.227, -2.308, 21.331], [-7.566, -3.853, 21.336], [-4.446, -4.628, 21.331], [-6.664, -6.936, 21.328], [-4.006, 10.536, 19.659], [-6.229, 8.221, 19.662], [-3.118, 7.451, 19.662], [-8.451, 5.906, 19.659], [-5.338, 5.136, 19.662], [-2.226, 4.367, 19.664], [-10.677, 3.599, 19.657], [-7.563, 2.823, 19.656], [-4.45, 2.053, 19.662], [-1.335, 1.287, 19.662], [-9.793, 0.514, 19.657], [-6.679, -0.26, 19.659], [-3.562, -1.026, 19.662], [-8.902, -2.57, 19.662], [-5.786, -3.341, 19.662], [-8.008, -5.651, 19.662], [-4.451, 8.737, 18.554], [-6.671, 6.422, 18.554], [-3.56, 5.652, 18.556], [-8.896, 4.11, 18.55], [-5.782, 3.338, 18.552], [-2.67, 2.569, 18.556], [-11.124, 1.8, 18.551], [-8.011, 1.025, 18.55], [-4.896, 0.256, 18.554], [-1.782, -0.511, 18.554], [-10.237, -1.285, 18.553], [-7.122, -2.058, 18.554], [-4.005, -2.825, 18.556], [-9.345, -4.368, 18.555], [-6.228, -5.138, 18.554], [-8.453, -7.447, 18.553], [-2.672, 9.25, 17.438], [-4.894, 6.938, 17.44], [-1.782, 6.166, 17.44], [-7.117, 4.626, 17.438], [-4.004, 3.855, 17.44], [-0.891, 3.085, 17.44], [-9.344, 2.314, 17.436], [-6.229, 1.542, 17.438], [-3.116, 0.773, 17.44], [-0.002, 0.004, 17.438], [-8.456, -0.771, 17.438], [-5.341, -1.541, 17.44], [-2.226, -2.308, 17.44], [-7.565, -3.853, 17.44], [-4.449, -4.622, 17.44], [-6.674, -6.933, 17.438], [-4.004, 10.532, 15.776], [-6.229, 8.22, 15.776], [-3.114, 7.45, 15.776], [-8.454, 5.908, 15.776], [-5.339, 5.138, 15.776], [-2.225, 4.367, 15.776], [-10.678, 3.596, 15.776], [-7.564, 2.826, 15.776], [-4.449, 2.055, 15.776], [-1.335, 1.284, 15.776], [-9.788, 0.514, 15.776], [-6.674, -0.257, 15.776], [-3.559, -1.028, 15.776], [-8.898, -2.569, 15.776], [-5.784, -3.339, 15.776], [-8.009, -5.651, 15.776], [-2.67, 9.248, 12.56], [-4.894, 6.936, 12.56], [-1.78, 6.165, 12.56], [-7.119, 4.624, 12.56], [-4.004, 3.853, 12.56], [-0.89, 3.082, 12.56], [-9.344, 2.312, 12.56], [-6.229, 1.541, 12.56], [-3.114, 0.771, 12.56], [0.0, 0.0, 12.56], [-8.454, -0.771, 12.56], [-5.339, -1.541, 12.56], [-2.225, -2.312, 12.56], [-7.564, -3.853, 12.56], [-4.449, -4.624, 12.56], [-6.674, -6.936, 12.56], [-4.004, 10.532, 10.892], [-6.229, 8.22, 10.892], [-3.114, 7.45, 10.892], [-8.454, 5.908, 10.892], [-5.339, 5.138, 10.892], [-2.225, 4.367, 10.892], [-10.678, 3.596, 10.892], [-7.564, 2.826, 10.892], [-4.449, 2.055, 10.892], [-1.335, 1.284, 10.892], [-9.788, 0.514, 10.892], [-6.674, -0.257, 10.892], [-3.559, -1.028, 10.892], [-8.898, -2.569, 10.892], [-5.784, -3.339, 10.892], [-8.009, -5.651, 10.892], [-4.449, 8.734, 9.782], [-6.674, 6.422, 9.782], [-3.559, 5.651, 9.782], [-8.898, 4.11, 9.782], [-5.784, 3.339, 9.782], [-2.67, 2.569, 9.782], [-11.123, 1.798, 9.782], [-8.009, 1.028, 9.782], [-4.894, 0.257, 9.782], [-1.78, -0.514, 9.782], [-10.233, -1.284, 9.782], [-7.119, -2.055, 9.782], [-4.004, -2.826, 9.782], [-9.344, -4.367, 9.782], [-6.229, -5.138, 9.782], [-8.454, -7.45, 9.782], [-2.67, 9.248, 8.667], [-4.894, 6.936, 8.667], [-1.78, 6.165, 8.667], [-7.119, 4.624, 8.667], [-4.004, 3.853, 8.667], [-0.89, 3.082, 8.667], [-9.344, 2.312, 8.667], [-6.229, 1.541, 8.667], [-3.114, 0.771, 8.667], [0.0, 0.0, 8.667], [-8.454, -0.771, 8.667], [-5.339, -1.541, 8.667], [-2.225, -2.312, 8.667], [-7.564, -3.853, 8.667], [-4.449, -4.624, 8.667], [-6.674, -6.936, 8.667], [-4.004, 10.532, 7.0], [-6.229, 8.22, 7.0], [-3.114, 7.45, 7.0], [-8.454, 5.908, 7.0], [-5.339, 5.138, 7.0], [-2.225, 4.367, 7.0], [-10.678, 3.596, 7.0], [-7.564, 2.826, 7.0], [-4.449, 2.055, 7.0], [-1.335, 1.284, 7.0], [-9.788, 0.514, 7.0], [-6.674, -0.257, 7.0], [-3.559, -1.028, 7.0], [-8.898, -2.569, 7.0], [-5.784, -3.339, 7.0], [-8.009, -5.651, 7.0]]}, "structure_after_dft": {"cell_A": [[-3.559, 12.33, 0.0], [-8.899, -9.248, 0.0], [0.0, 0.0, 33.305]], "symbols": ["As", "As", "As", "As", "As", "As", "As", "As", "As", "As", "As", "As", "As", "As", "As", "As", "As", "As", "As", "As", "As", "As", "As", "As", "As", "As", "Cl", "Cl", "Cl", "Cl", "Cl", "Cl", "Cl", "Cl", "Cl", "Cl", "Cl", "Cl", "Cl", "Cl", "Cl", "Cl", "Ti", "Ti", "Ti", "Ti", "Ti", "Ti", "Ti", "Ti", "Ti", "Ti", "Ti", "Ti", "Ti", "Ti", "Ti", "Ti", "C", "C", "C", "C", "C", "C", "C", "C", "C", "C", "C", "C", "C", "C", "C", "C", "Ti", "Ti", "Ti", "Ti", "Ti", "Ti", "Ti", "Ti", "Ti", "Ti", "Ti", "Ti", "Ti", "Ti", "Ti", "Ti", "Cl", "Cl", "Cl", "Cl", "Cl", "Cl", "Cl", "Cl", "Cl", "Cl", "Cl", "Cl", "Cl", "Cl", "Cl", "Cl", "Cl", "Cl", "Cl", "Cl", "Cl", "Cl", "Cl", "Cl", "Cl", "Cl", "Cl", "Cl", "Cl", "Cl", "Cl", "Cl", "Ti", "Ti", "Ti", "Ti", "Ti", "Ti", "Ti", "Ti", "Ti", "Ti", "Ti", "Ti", "Ti", "Ti", "Ti", "Ti", "C", "C", "C", "C", "C", "C", "C", "C", "C", "C", "C", "C", "C", "C", "C", "C", "Ti", "Ti", "Ti", "Ti", "Ti", "Ti", "Ti", "Ti", "Ti", "Ti", "Ti", "Ti", "Ti", "Ti", "Ti", "Ti", "Cl", "Cl", "Cl", "Cl", "Cl", "Cl", "Cl", "Cl", "Cl", "Cl", "Cl", "Cl", "Cl", "Cl", "Cl", "Cl"], "positions_A": [[-14.699, -0.768, 24.755], [-12.935, 0.251, 26.158], [-16.486, 2.329, 24.756], [-14.714, 3.346, 26.144], [-18.274, 5.416, 24.803], [-16.478, 6.438, 26.154], [-12.918, 2.312, 24.797], [-11.162, 3.348, 26.197], [-14.71, 5.403, 24.77], [-12.938, 6.432, 26.153], [-16.484, 8.486, 24.77], [-14.704, 9.501, 26.154], [-11.156, 5.389, 24.8], [-9.376, 6.443, 26.156], [-12.926, 8.482, 24.771], [-11.142, 9.506, 26.145], [-14.69, 11.567, 24.803], [-12.92, 12.583, 26.2], [-7.599, 5.397, 24.796], [-5.806, 6.436, 26.143], [-9.375, 8.481, 24.755], [-7.588, 9.512, 26.118], [-11.146, 11.579, 24.8], [-9.351, 12.595, 26.159], [-12.927, 14.649, 24.846], [-11.14, 15.69, 26.198], [-2.674, 9.257, 21.248], [-4.895, 6.936, 21.259], [-1.785, 6.169, 21.26], [-7.114, 4.615, 21.248], [-4.005, 3.847, 21.26], [-0.884, 3.085, 21.26], [-9.343, 2.312, 21.239], [-6.234, 1.533, 21.248], [-3.114, 0.77, 21.259], [0.006, 0.008, 21.248], [-8.463, -0.77, 21.247], [-5.344, -1.544, 21.258], [-2.224, -2.306, 21.259], [-7.564, -3.852, 21.259], [-4.444, -4.627, 21.259], [-6.664, -6.936, 21.249], [-4.005, 10.535, 19.58], [-6.228, 8.221, 19.584], [-3.116, 7.451, 19.583], [-8.45, 5.907, 19.58], [-5.337, 5.136, 19.583], [-2.224, 4.367, 19.586], [-10.676, 3.598, 19.576], [-7.563, 2.824, 19.576], [-4.449, 2.054, 19.583], [-1.334, 1.287, 19.583], [-9.79, 0.515, 19.576], [-6.676, -0.259, 19.58], [-3.56, -1.027, 19.584], [-8.9, -2.569, 19.583], [-5.784, -3.34, 19.584], [-8.007, -5.651, 19.583], [-4.45, 8.735, 18.495], [-6.671, 6.422, 18.495], [-3.559, 5.651, 18.496], [-8.896, 4.111, 18.49], [-5.782, 3.339, 18.493], [-2.669, 2.57, 18.496], [-11.124, 1.8, 18.49], [-8.009, 1.026, 18.49], [-4.894, 0.256, 18.495], [-1.781, -0.512, 18.495], [-10.235, -1.285, 18.493], [-7.12, -2.057, 18.495], [-4.004, -2.826, 18.497], [-9.344, -4.367, 18.496], [-6.228, -5.137, 18.495], [-8.454, -7.447, 18.493], [-2.671, 9.248, 17.405], [-4.894, 6.936, 17.408], [-1.78, 6.164, 17.408], [-7.117, 4.624, 17.405], [-4.003, 3.853, 17.408], [-0.89, 3.084, 17.408], [-9.343, 2.312, 17.403], [-6.228, 1.54, 17.405], [-3.115, 0.771, 17.408], [-0.001, 0.002, 17.405], [-8.454, -0.772, 17.405], [-5.339, -1.542, 17.408], [-2.226, -2.311, 17.408], [-7.564, -3.854, 17.408], [-4.448, -4.623, 17.408], [-6.673, -6.934, 17.405], [-4.004, 10.532, 15.735], [-6.229, 8.22, 15.735], [-3.114, 7.45, 15.735], [-8.454, 5.908, 15.735], [-5.339, 5.138, 15.735], [-2.225, 4.367, 15.735], [-10.678, 3.596, 15.735], [-7.564, 2.826, 15.735], [-4.449, 2.055, 15.735], [-1.335, 1.284, 15.735], [-9.788, 0.514, 15.735], [-6.674, -0.257, 15.735], [-3.559, -1.028, 15.735], [-8.898, -2.569, 15.735], [-5.784, -3.339, 15.735], [-8.009, -5.651, 15.735], [-2.67, 9.248, 12.626], [-4.894, 6.936, 12.626], [-1.78, 6.165, 12.626], [-7.119, 4.624, 12.626], [-4.004, 3.853, 12.626], [-0.89, 3.082, 12.626], [-9.344, 2.312, 12.626], [-6.229, 1.541, 12.626], [-3.114, 0.771, 12.626], [0.0, 0.0, 12.626], [-8.454, -0.771, 12.626], [-5.339, -1.541, 12.626], [-2.225, -2.312, 12.626], [-7.564, -3.853, 12.626], [-4.449, -4.624, 12.626], [-6.674, -6.936, 12.626], [-4.004, 10.532, 10.954], [-6.229, 8.22, 10.954], [-3.114, 7.45, 10.954], [-8.454, 5.908, 10.954], [-5.339, 5.138, 10.954], [-2.225, 4.367, 10.954], [-10.678, 3.596, 10.954], [-7.564, 2.826, 10.954], [-4.449, 2.055, 10.954], [-1.335, 1.284, 10.954], [-9.788, 0.514, 10.954], [-6.674, -0.257, 10.954], [-3.559, -1.028, 10.954], [-8.898, -2.569, 10.954], [-5.784, -3.339, 10.954], [-8.009, -5.651, 10.954], [-4.449, 8.734, 9.867], [-6.674, 6.422, 9.867], [-3.559, 5.651, 9.867], [-8.898, 4.11, 9.867], [-5.784, 3.339, 9.867], [-2.67, 2.569, 9.867], [-11.123, 1.798, 9.867], [-8.009, 1.028, 9.867], [-4.894, 0.257, 9.867], [-1.78, -0.514, 9.867], [-10.233, -1.284, 9.867], [-7.119, -2.055, 9.867], [-4.004, -2.826, 9.867], [-9.344, -4.367, 9.867], [-6.229, -5.138, 9.867], [-8.454, -7.45, 9.867], [-2.67, 9.248, 8.78], [-4.894, 6.936, 8.78], [-1.78, 6.165, 8.78], [-7.119, 4.624, 8.78], [-4.004, 3.853, 8.78], [-0.89, 3.082, 8.78], [-9.344, 2.312, 8.78], [-6.229, 1.541, 8.78], [-3.114, 0.771, 8.78], [0.0, 0.0, 8.78], [-8.454, -0.771, 8.78], [-5.339, -1.541, 8.78], [-2.225, -2.312, 8.78], [-7.564, -3.853, 8.78], [-4.449, -4.624, 8.78], [-6.674, -6.936, 8.78], [-4.004, 10.532, 7.107], [-6.229, 8.22, 7.107], [-3.114, 7.45, 7.107], [-8.454, 5.908, 7.107], [-5.339, 5.138, 7.107], [-2.225, 4.367, 7.107], [-10.678, 3.596, 7.107], [-7.564, 2.826, 7.107], [-4.449, 2.055, 7.107], [-1.335, 1.284, 7.107], [-9.788, 0.514, 7.107], [-6.674, -0.257, 7.107], [-3.559, -1.028, 7.107], [-8.898, -2.569, 7.107], [-5.784, -3.339, 7.107], [-8.009, -5.651, 7.107]]}}], "run_times": ["starting structure from the learned potential PET-MAD (186 atoms): 69 s on 16 vCPUs (AMD EPYC).", "r²SCAN+rVV10 relaxation in our DFT code (186 atoms): 845 s on 60 vCPUs (AMD EPYC).", "r²SCAN+rVV10 single point in our DFT code (186 atoms): 479 s on 60 vCPUs (AMD EPYC).", "r²SCAN+rVV10 single points on the whole and its two parts in our DFT code (186 atoms): 177 s on 60 vCPUs (AMD EPYC)."]}